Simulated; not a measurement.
{"formula": "BaTiO3", "space_group": "P4mm", "property": "relaxed structure and ground state", "method": {"name": "LDA", "program": "dft", "in_general": "The crystal is relaxed with density functional theory in a plane-wave PAW code, using LDA, the local density approximation, with spin. DFT starts from a learned potential's guess (PET-MAD or PET-OMat) where that lies near the starting structure, and from the starting structure too where the guess goes far. A few collinear magnetic orders are tried wherever a moment survives, and the relaxation keeps the starting symmetry unless such an order lowers it. All this is at 0 K, for perfectly ordered crystals, without zero-point energy, spin–orbit coupling, a Hubbard U or long-range dispersion forces.", "caveats": ["Its PAW files were made for PBE, and in tests two programs' LDA formation energies typically differed by 0.01 eV per atom, and by 0.02 in oxides."]}, "structure": {"cell": {"a": 3.926, "c": 3.975}, "sites": [["Ba", "1a", 0, 0, 0], ["Ti", "1b", 0.5, 0.5, 0.4876], ["O", "1b", 0.5, 0.5, 0.0212], ["O", "2c", 0.5, 0, 0.5144]], "relaxed_in": "LDA", "starting_structure": "a measured one from the Crystallography Open Database", "before_relaxation": {"space_group": "P4mm", "cell": {"a": 3.99, "c": 4.023}, "sites": [["Ba", "1a", 0, 0, 0], ["Ti", "1b", 0.5, 0.5, 0.478], ["O", "1b", 0.5, 0.5, 0.021], ["O", "2c", 0.5, 0, 0.512]]}}, "values": {"volume_Å3_per_atom": 12.26, "density_g_per_cm3": 6.32, "formation_energy_eV_per_atom": -3.506, "band_gap_eV": 1.85, "least_direct_gap_eV": 2.09, "magnetic_order": "none"}, "measured": ["Measured at 298 K: a = 3.990 Å and c = 4.023 Å (Aimi et al., Journal of the Ceramic Society of Japan, 2020; COD 1559964). The relaxed volume is 4.3% smaller. In the measured cell, the relaxed fractional coordinates put every atom within 0.03 Å of its measured place."], "notes_on_the_results": {"notes": ["Relaxed BaTiO₃: space group P4mm, 5 atoms in the primitive cell, 12.26 Å³ per atom, 6.32 g/cm³", "Neighbours: Ba has 12 O (4 at 2.75, 4 at 2.78 and 4 at 2.83 Å) [BaO₁₂ cuboctahedron]. Ti has 6 O (1 at 1.85, 4 at 1.97 and 1 at 2.12 Å) [TiO₆ octahedron, uneven bonds, angles 87 to 93°]. O1 has 2 Ti at 1.85 and 2.12 Å (180° apart) and 4 Ba at 2.78 Å. O2 has 2 Ti at 1.97 Å (174° apart) and 4 Ba (2 at 2.75 and 2 at 2.83 Å). The shortest Ba–Ti distance is 3.39 Å, Ba–Ba 3.93 Å and Ti–Ti 3.93 Å.", "Formation energy: −3.506 eV per atom, from bcc Ba (space group Im-3m), ω-Ti (space group P6/mmm; LDA puts this form 24 meV per atom lower than hcp Ti) and O₂ molecules.", "Magnetism: no moments survive from a start with parallel spins.", "Band gap (LDA): 1.85 eV, indirect, from A to Γ. The least direct gap is 2.09 eV, at Γ."]}, "run_times": {"this_calculation": ["LDA single point (5 atoms, 128 k-points, spin-polarised): 6 s on 4 vCPUs (Intel Xeon).", "LDA relaxation, 3 runs (5 atoms): from 2 s (128 k-points, 2 steps) to 14 s (588 k-points, 8 steps) on 4 vCPUs (AMD EPYC), summing to 24 s.", "LDA single point with band energies, 2 runs (5 atoms, 128 k-points): 1 s (bands at 6 k-points) and 3 s (bands at 101 k-points) on 4 vCPUs (AMD EPYC).", "Together these used 2.3 vCPU-minutes."]}}